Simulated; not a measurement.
{"what": "The least recoil energy that knocks Cl off a surface, as in sputtering and in the ion step of plasma atomic layer etching", "surface": "bare Si(100), with buckled dimers (p(2×2)), then modified (added Cl: 8 in the cell, or 6.8 per nm²)", "kick": "It's given to the Cl atom, along the outward normal.", "series": "Other records change the material, its ending, the modifier, its coverage, the kicked atoms or the angle.", "method": "Born–Oppenheimer molecular dynamics in plane-wave PAW DFT, with r²SCAN in VASP, a cutoff of 400 eV and no dipole correction. It has a shifted 2×2 mesh, Gaussian smearing of 0.08 eV, whose free energy it follows, and the PAW files Cl, H and Si.", "search": "The kicked atoms are given one common velocity, and the rest start still, at 0 K. Velocity Verlet moves them on VASP's forces, with no thermostat and a time step that keeps each move under about 0.1 Å. As bonds stretch, the electrons are solved again from spin-polarised starts, and a lower state is taken. A trial near the threshold then goes back to about where that state became the lower. The energy that it still gains is added to the outward motion of the kicked atoms and their ligands. A trial ends once the leading atom has turned back, or has come clear, with whatever it carries, by 2.5 Å more than the covalent radii's sum and at least 4 Å, or by 0.8 Å less once it's over the whole slab and pulled by under 0.2 eV/Å. One that does neither in 1.6 ps or 700 steps, or that nears the slab's next image, counts as not leaving. One that is clear counts as leaving if it has energy to spare. That is its kinetic energy along the normal, less the binding that remains and the numerical drift of the total energy, of which a hot molecule, or one with atoms that weren't kicked, is charged only its rise's share. The binding comes from the slab and the fragment calculated apart, each neutral and as it stands. Kicks are tried until one that takes it off and one that doesn't lie within 6%. That assumes that a stronger kick never does less, which can fail where the atom runs into others or can take them with it. Where that seemed likely, a weaker kick was tried too.", "limits": "This is one site and one direction, and counts only the first flight. What leaves is taken to be neutral, and the electrons stay in their lowest state that was found. Their total spin is free to change, which a real flight may be too quick for, and would then cost more. There are no vibrations, which would spread the threshold, and no spin–orbit coupling, which would lower it for a heavy open-shell atom. It isn't the ion energy at which sputtering begins, since an ion passes on only part of its energy, and that has to be turned outwards.", "check_against_measurements": "Three thresholds in r²SCAN were checked against electron-beam damage. A threshold's largest part is the energy to free an atom, which was checked by 24 elements' cohesive energies, without zero-point or spin–orbit terms. In r²SCAN those are a mean of 0.36 eV (6%) off, and the differences between elements 0.51 eV (25%), of which 94% have the right sign. The three thresholds meet the marks that were set beforehand, but those differences miss theirs, of 20%, so a comparison between elemental solids is rough. Its bonds to other elements weren't checked.", "slab": "Cl₈H₁₆Si₅₆, over 118 Å². The slab was cut from the bulk crystal, with 7 atomic layers and an H-capped back. The lowest 2 layers and their H are held. Of the surface before its modification: The p(2×2) buckling stands in for the real face's closely related c(4×2). The modified layer is the lowest, in r²SCAN+rVV10 in our DFT code, of those that learned potentials proposed after 8,348 trial structures. A plasma leaves a layer that is less ordered, and often thicker. Its lattice is r²SCAN+rVV10's, from our DFT code. Its free atoms were relaxed in r²SCAN in VASP, to a largest force of 0.03 eV/Å.", "threshold_in_r²SCAN": {"eV": 5.02, "between_eV": [4.843, 5.109], "found": "where the spare energy vanishes, by interpolation", "the_Cl_leaves_just_above_it_as": "Cl", "ratio_to_the_frozen_removal_energy": 1.24}, "the_kicked_atoms": {"about": "In r²SCAN, before the kick. Bonds are judged by distance, up to 1.25 times the covalent radii's sum, but none is counted between a compound's cations, and only one for an H on a non-metal. Bader's charges scatter by about 0.1 e between like atoms, and divide a bond between the host's own atoms unreliably.", "kicked_mass_Da": 35.5, "depth_of_the_Cl_under_the_highest_atom_Å": 0.0, "bonds_to_the_rest_Å": {"Cl–Si": [2.06]}, "Bader_charges_e": {"the_kicked_Cl": -0.73, "mean_of_the_atoms_that_hold_it": {"Si": 0.67}}, "the_slab's_gap_on_these_k_points_eV": 1.53}, "frozen_removal_energy": {"about": "The energy to take the kicked atoms far away with every atom frozen, theirs and the slab's, as single points on the r²SCAN structure. The slab and the free atoms are each neutral, and each the lowest that a few starting spins led to. The other methods start from r²SCAN's electronic states, and only rVV10 has long-range dispersion. Nothing relaxes, so it's more than a desorption energy.", "eV": {"r²SCAN": 4.07, "r²SCAN+rVV10": 4.19, "PBEsol": 4.33, "RPBE": 3.78, "HSE06": 4.06}, "the_methods": "agree that it costs energy", "spread_eV": 0.55, "spread_%_of_r²SCAN's": 13.5, "moments_in_r²SCAN_μB": {"free Cl": 1, "the slab that is left": 1.0}}, "trials_in_r²SCAN": [{"kick_eV": 4.843, "outcome": "Cl comes clear, but would fall back", "after_fs": 150, "steps_calculated": 48, "highest_rise_Å": 2.92, "kinetic_energy_along_the_normal_eV": 0.07, "binding_that_remains_eV": 0.37, "spare_eV": -0.34, "gained_by_changes_of_spin_state_eV": 0.03, "drift_of_the_total_energy_%_of_the_kick": 0.8}, {"kick_eV": 5.109, "outcome": "Cl leaves", "after_fs": 106, "steps_calculated": 38, "highest_rise_Å": 2.92, "kinetic_energy_along_the_normal_eV": 0.44, "binding_that_remains_eV": 0.25, "spare_eV": 0.16, "gained_by_changes_of_spin_state_eV": 0.01, "drift_of_the_total_energy_%_of_the_kick": 0.6}, {"kick_eV": 5.991, "outcome": "Cl leaves", "after_fs": 73, "steps_calculated": 32, "highest_rise_Å": 2.81, "kinetic_energy_along_the_normal_eV": 1.52, "binding_that_remains_eV": 0.23, "spare_eV": 1.26, "gained_by_changes_of_spin_state_eV": 0.05, "drift_of_the_total_energy_%_of_the_kick": 0.6}], "the_slowest_flight_that_left": {"about": "In r²SCAN, after the kick of 5.109 eV. The rise, the kinetic energy and the pull are along the normal, for the centre of mass of the kicked atoms with any ligands that hung on them, less any that have broken away. Their moment is that within the PAW spheres, which hold only part of it.", "columns": ["fs", "rise_Å", "kinetic_energy_eV", "the_cell's_potential_energy_eV", "pull_back_eV_per_Å", "moment_μB"], "rows": [[10.13, 0.51, 4.11, 0.96, 2.74, 0.0], [22.52, 1.04, 2.72, 2.16, 2.4, 0.0], [38.03, 1.57, 1.59, 3.2, 1.89, 0.0], [58.63, 2.08, 0.84, 4.0, 1.01, 0.41], [82.47, 2.53, 0.54, 4.23, 0.36, 0.5]], "hardest_pull_eV_per_Å": 2.74, "at_a_rise_of_Å": 0.6, "as_Cl_comes_clear": {"angle_from_the_normal_deg": 21, "kinetic_energy_of_its_sideways_motion_eV": 0.07, "kinetic_energy_of_the_slab_eV": 0.35, "largest_move_of_an_atom_of_the_slab_Å": 0.27}}, "least_energy_of_a_particle_that_could_give_the_kick": {"about": "By the kinematics of one elastic head-on collision, from the r²SCAN threshold. They hold only for one direct hit from behind the atom, as by an electron that has crossed a thin foil, and aren't thresholds for a plasma's ions.", "an_ion_eV": {"He": 13.8, "Ne": 5.43, "Ar": 5.04, "Kr": 6.01, "Xe": 7.5}, "an_electron_keV": 75.6}, "tests_of_the_method": {"The frozen removal energy in r²SCAN on a Γ-centred 3×3 mesh": {"eV": 4.07, "difference_eV": 0.0, "difference_%": 0.0}}, "structure": {"about": "In Å, with atoms counted from 0.", "cell": [[10.872, 0.0, 0.0], [0.0, 10.872, 0.0], [0.0, 0.0, 24.9]], "symbols": ["Si", "Si", "Si", "Si", "Si", "Si", "Si", "Si", "Si", "Si", "Si", "Si", "Si", "Si", "Si", "Si", "H", "H", "H", "H", "H", "H", "H", "H", "H", "H", "H", "H", "H", "H", "H", "H", "Si", "Si", "Si", "Si", "Si", "Si", "Si", "Si", "Si", "Si", "Si", "Si", "Si", "Si", "Si", "Si", "Si", "Si", "Si", "Si", "Si", "Si", "Si", "Si", "Si", "Si", "Si", "Si", "Si", "Si", "Si", "Si", "Si", "Si", "Si", "Si", "Si", "Si", "Si", "Si", "Cl", "Cl", "Cl", "Cl", "Cl", "Cl", "Cl", "Cl"], "positions": [[5.436, 5.436, 2.928], [8.154, 8.154, 2.928], [5.436, 0.0, 2.928], [8.154, 2.718, 2.928], [0.0, 5.436, 2.928], [2.718, 8.154, 2.928], [0.0, 0.0, 2.928], [2.718, 2.718, 2.928], [9.513, 6.795, 4.287], [1.359, 9.513, 4.287], [9.513, 1.359, 4.287], [1.359, 4.077, 4.287], [4.077, 6.795, 4.287], [6.795, 9.513, 4.287], [4.077, 1.359, 4.287], [6.795, 4.077, 4.287], [4.622, 4.638, 2.007], [6.25, 6.233, 2.007], [7.356, 7.339, 2.007], [8.951, 8.968, 2.007], [4.644, 10.056, 2.0], [6.227, 0.815, 2.0], [7.338, 1.927, 2.0], [8.969, 3.509, 2.0], [0.791, 6.251, 2.0], [10.08, 4.62, 2.0], [3.533, 8.945, 2.0], [1.903, 7.362, 2.0], [0.814, 0.798, 2.007], [10.057, 10.074, 2.007], [1.92, 1.904, 2.007], [3.515, 3.532, 2.007], [8.174, 5.416, 5.644], [0.024, 8.13, 5.644], [8.134, 0.02, 5.644], [10.848, 2.742, 5.644], [2.698, 5.456, 5.644], [5.412, 8.178, 5.644], [2.738, 10.852, 5.645], [5.46, 2.694, 5.644], [1.361, 6.793, 7.079], [4.075, 9.514, 7.079], [1.357, 1.361, 6.923], [4.079, 4.075, 6.923], [6.793, 6.797, 6.923], [9.514, 9.511, 6.923], [6.796, 1.357, 7.079], [9.511, 4.078, 7.079], [0.0, 5.435, 8.475], [2.718, 8.153, 8.475], [0.0, 0.0, 8.244], [2.718, 2.718, 8.244], [5.436, 5.436, 8.244], [8.154, 8.153, 8.244], [5.436, 10.871, 8.475], [8.154, 2.717, 8.475], [4.142, 6.728, 9.725], [6.86, 9.446, 9.725], [4.011, 1.424, 9.725], [6.729, 4.142, 9.725], [9.446, 6.86, 9.724], [1.293, 9.578, 9.725], [9.578, 1.292, 9.725], [1.424, 4.01, 9.725], [3.222, 4.931, 10.937], [5.94, 7.648, 10.937], [2.215, 0.501, 10.939], [4.933, 3.22, 10.938], [7.651, 5.937, 10.939], [10.368, 8.656, 10.938], [8.657, 10.367, 10.938], [0.505, 2.212, 10.937], [5.431, 13.594, 12.873], [8.162, 10.863, 12.873], [5.444, 8.144, 12.872], [2.714, 0.004, 12.873], [10.881, 13.58, 12.872], [2.726, 5.426, 12.873], [-0.005, 8.159, 12.873], [8.149, 5.44, 12.873]], "held_atoms": [0, 1, 2, 3, 4, 5, 6, 7, 8, 9, 10, 11, 12, 13, 14, 15, 16, 17, 18, 19, 20, 21, 22, 23, 24, 25, 26, 27, 28, 29, 30, 31], "kicked_atoms": [72], "direction_of_the_kick": [0, 0, 1], "moves_of_over_0.2_Å_by_the_end_of_the_trial_at_5.109_eV": {"Si 51": [0.13, -0.03, 0.17], "Si 52": [0.03, -0.13, 0.17], "Si 58": [0.1, 0.03, 0.23], "Si 59": [-0.02, -0.1, 0.23], "Si 64": [0.0, 0.0, 0.27], "Si 67": [0.0, 0.0, 0.26], "Cl 72": [-0.36, 0.36, 2.92], "Cl 77": [-0.15, 0.15, 0.15]}}, "run_times": ["r²SCAN relaxation in VASP (80 atoms): 339 s on 32 vCPUs (AMD EPYC).", "single point in VASP (r²SCAN), 7 runs (79 to 80 atoms): 126 to 448 s each on 32 vCPUs (AMD EPYC, Intel Xeon).", "single points of a free atom or molecule in VASP, in several spin states (r²SCAN) (1 atoms): 31 s on 16 vCPUs (AMD EPYC).", "a leg of a r²SCAN trajectory in VASP, 5 runs (80 atoms): 1,074 to 5,459 s each on 32 vCPUs (AMD EPYC, Intel Xeon).", "single points in VASP (r²SCAN, r²SCAN+rVV10, PBEsol, RPBE), 2 runs (79 to 80 atoms): 203 to 478 s each on 32 vCPUs (AMD EPYC).", "single points of a free atom or molecule in VASP, in several spin states (r²SCAN, r²SCAN+rVV10, PBEsol, RPBE) (1 atoms): 41 s on 16 vCPUs (AMD EPYC).", "r²SCAN single point in VASP, with Bader's charges by critic2 (80 atoms): 177 s on 32 vCPUs (AMD EPYC).", "single points in VASP (r²SCAN, HSE06), 2 runs (79 to 80 atoms): 1,002 to 2,237 s each on 32 vCPUs (AMD EPYC).", "single points of a free atom or molecule in VASP, in several spin states (r²SCAN, HSE06) (1 atoms): 42 s on 16 vCPUs (Intel Xeon)."]}